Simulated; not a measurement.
{"formula": "Sr6MnIn(BO3)6", "space_group": "P-1", "property": "electronic permittivity and Born charges", "method": {"name": "HSE06 perturbation theory, with the ions held, on the structure from r²SCAN+U (U = 1.7 eV on Mn), in its magnetic order", "program": "dft", "known_error": "In our tests of HSE06 on 15 magnetic insulators, beside four in which it gave no value or didn't finish, the electronic permittivity was typically 6% from the measured one, and no crystal's mean error was much over 10%, except in two compounds of Eu, whose values were 20 and 51% too high."}, "notes": ["The indices and the reflectance, at normal incidence, hold well below the gap and above the vibrations, and the polarisability is by Clausius and Mossotti's relation. A single permittivity is a mean over directions, and the single index and the reflectance follow from the mean electronic permittivity. The principal indices are listed lowest first, and the birefringence is their spread.", "Tensors have x along a and y in the plane of a and b, and a Born tensor is that of the atom at its site's listed position, with a row for each direction of the field. An element's sites are numbered in the structure's order.", "The structure's stability wasn't tested in HSE06.", "The remaining notes are on the crystal's structure and ground state.", "In our tests on oxides, the gap in r²SCAN with a U missed measured ones by 0.5 eV on average, and was about as often too wide as too narrow.", "r²SCAN+U can choose the wrong magnetic order, or give one to a crystal that really has none.", "With a U, an order of the d orbitals can distort a crystal far more than it really does."], "caution": "Some of these results are doubtful; see the notes after them.", "values": {"electronic_permittivity": 3.12, "refractive_index": 1.77, "principal_refractive_indices": [1.735, 1.76, 1.802], "birefringence": 0.067, "reflectance_below_the_gap": 0.077, "electronic_polarisability_Å3_per_formula_unit": 38.1, "electronic_permittivity_tensor": [[3.12, 0.05, 0.08], [0.05, 3.16, 0.06], [0.08, 0.06, 3.08]], "born_charges_e": [{"site": "Sr1", "mean": 2.52, "tensor": [[2.76, -0.12, -0.1], [-0.21, 2.51, -0.04], [-0.04, 0.07, 2.3]]}, {"site": "Sr2", "mean": 2.52, "tensor": [[2.37, -0.18, 0.1], [-0.19, 2.75, -0.12], [-0.08, -0.17, 2.45]]}, {"site": "Sr3", "mean": 2.53, "tensor": [[2.59, 0.1, -0.21], [0.28, 2.41, -0.14], [-0.06, -0.13, 2.61]]}, {"site": "Mn", "mean": 3.22, "tensor": [[3.29, 0.3, 0.18], [0.13, 3.36, 0.19], [0.34, 0.14, 3.01]]}, {"site": "In", "mean": 3.3, "tensor": [[3.12, 0.35, 0.21], [0.12, 3.24, 0.4], [0.29, 0.21, 3.53]]}, {"site": "B1", "mean": 2.03, "tensor": [[2.63, -0.15, -0.03], [0.14, 1.05, 0.78], [0.06, 0.85, 2.41]]}, {"site": "B2", "mean": 2.19, "tensor": [[1.15, 0.71, -0.05], [0.89, 2.68, 0.52], [-0.32, 0.1, 2.74]]}, {"site": "B3", "mean": 2.15, "tensor": [[2.05, 0.02, 1.34], [-0.18, 2.64, 0.13], [1.01, 0.48, 1.76]]}, {"site": "O1", "mean": -1.91, "tensor": [[-1.58, -0.03, -0.12], [-0.06, -1.59, -0.48], [-0.16, -0.41, -2.56]]}, {"site": "O2", "mean": -1.9, "tensor": [[-2.07, 0.3, 0.45], [0.18, -1.59, -0.17], [0.49, -0.32, -2.03]]}, {"site": "O3", "mean": -1.93, "tensor": [[-1.31, -0.47, -0.12], [-0.35, -2.69, -0.78], [-0.06, -0.61, -1.77]]}, {"site": "O4", "mean": -1.9, "tensor": [[-1.61, 0.01, -0.1], [0.05, -1.66, -0.06], [-0.01, 0.14, -2.42]]}, {"site": "O5", "mean": -1.92, "tensor": [[-2.37, -0.41, -0.82], [-0.27, -1.44, -0.2], [-0.83, -0.32, -1.96]]}, {"site": "O6", "mean": -1.95, "tensor": [[-1.64, -0.31, 0.15], [-0.55, -2.48, 0.29], [0.22, 0.29, -1.73]]}, {"site": "O7", "mean": -1.88, "tensor": [[-2.3, -0.27, -0.1], [-0.33, -1.71, -0.07], [-0.18, -0.05, -1.64]]}, {"site": "O8", "mean": -1.94, "tensor": [[-2.2, 0.44, -0.59], [0.33, -1.9, 0.29], [-0.38, 0.23, -1.71]]}, {"site": "O9", "mean": -1.89, "tensor": [[-1.67, 0, 0], [0.13, -2.27, -0.27], [0.04, -0.35, -1.73]]}]}, "structure": {"cell": {"a": 7.573, "b": 7.585, "c": 7.714, "alpha": 104.63, "beta": 105.54, "gamma": 105.32}, "sites": [["Sr", "2i", 0.153, 0.6695, 0.7624], ["Sr", "2i", 0.2328, 0.8482, 0.337], ["Sr", "2i", 0.3344, 0.2384, 0.8448], ["Mn", "1a", 0, 0, 0], ["In", "1h", 0.5, 0.5, 0.5], ["B", "2i", 0.1266, 0.2057, 0.4603], ["B", "2i", 0.2075, 0.4508, 0.1286], ["B", "2i", 0.449, 0.1309, 0.2064], ["O", "2i", 0.0034, 0.9372, 0.7089], ["O", "2i", 0.0625, 0.3142, 0.5825], ["O", "2i", 0.0713, 0.2679, 0.0044], ["O", "2i", 0.2275, 0.5081, 0.3205], ["O", "2i", 0.268, 0.0029, 0.0684], ["O", "2i", 0.2998, 0.5743, 0.0537], ["O", "2i", 0.3255, 0.2291, 0.5123], ["O", "2i", 0.4282, 0.9436, 0.6982], ["O", "2i", 0.4933, 0.6734, 0.7718]], "relaxed_in": "r²SCAN+U (U = 1.7 eV on Mn)", "starting_structure": "a calculated one from the Materials Cloud three-dimensional crystals database, as copied in the data set Massive Atomic Diversity"}, "ground_state": {"method": "r²SCAN+U", "program": "dft", "energy_above_hull_meV_per_atom": 0, "magnetic_order": "ferromagnetic", "kind_of_order_is_decided_in_this_method": false}, "notes_on_the_results": {"notes": ["Where the gap without exact exchange is narrow or closed, as it is here, HSE06's electronic permittivity can be far off.", "The remaining notes are on the crystal's structure and ground state.", "The crystal's relaxation began in space group R-3 with 32 atoms in the primitive cell, and didn't keep that symmetry.", "The magnetic order is undecided, since the lowest states are too close to rank with confidence. The spins lie 7.6 Å or more apart and hardly couple, so they would be paramagnetic at all but the lowest temperatures.", "The gap depends on the order: in r²SCAN+U and on the same k-points, another state, with opposed spins and no net moment, has a gap that is 0.07 eV wider."]}, "run_times": {"this_property": ["HSE06 single point (32 atoms, 3×3×3 k-mesh, spin-polarised): 16 min on 16 vCPUs (AMD EPYC).", "HSE06 DFPT permittivity and Born charges with their ground state (32 atoms, 3×3×3 k-mesh, spin-polarised): 23 min on 32 vCPUs (AMD EPYC).", "Together these used 16 vCPU-hours."]}}